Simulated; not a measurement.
{"formula": "PtS2", "space_group": "Pbca", "property": "refractive index and optical absorption", "method": {"name": "r²SCAN+rVV10 by independent particles, moved to HSE06's gap, without excitons, local fields, phonons or spin–orbit coupling", "program": "dft", "known_error": "In our tests on 54 crystals with direct gaps over 1.2 eV, it missed the refractive index measured below the gap by 3% on average, while Abbe numbers were about a quarter too high, and absorption near the edge was often only half the measured."}, "notes": ["Local fields would lower the index and the absorption most for light polarised perpendicular to its layers. In our tests on four layered semiconductors, that index less the one within the layers was 0.2 to 0.6 too high, so a large birefringence may be half the real one, and a small one many times too small or of the wrong sign. If p, d or f levels of Pt form a band edge, spin–orbit coupling mixes them, which can brighten a weak or forbidden transition, though not one that parity forbids, and can shrink the spread between polarisations.", "The onsets share the error of HSE06's gap. In our tests on nine compounds of Pd, Pt or Ir without moments, none an oxide, fluoride or chloride, HSE06 missed the measured gap by 0.3 eV on average, either way.", "The remaining notes are on the crystal's structure and ground state.", "The gap in r²SCAN+rVV10 is typically 20 to 30% too narrow, by our tests."], "caution": "Some of these results are doubtful; see the notes after them.", "values": {"refractive_index_at_long_wavelengths": 2.94, "electronic_permittivity": 8.64, "refractive_index_at_589_nm": 3.23, "refractive_index_at_589_nm_by_polarisation": {"along a": 3.56, "along b": 3.49, "along c": 2.55}, "birefringence_at_long_wavelengths": 0.803, "birefringence_at_589_nm": 1.009, "abbe_number": null, "onset_of_direct_absorption_at_1_per_μm_eV": 2.7, "onset_above_band_gap_eV": 0.78, "onset_of_direct_absorption_at_10_per_μm_eV": 3.01, "direct_absorption_at_589_nm_per_μm": 0, "efficiency_of_an_ideal_solar_cell_0.5_μm_thick_by_direct_absorption_percent": 7.2}, "structure": {"cell": {"a": 5.435, "b": 5.52, "c": 7.985}, "sites": [["Pt", "4a", 0, 0, 0], ["S", "8c", 0.1072, 0.113, 0.4206]], "relaxed_in": "r²SCAN+rVV10", "starting_structure": "a calculated one from the Alexandria database"}, "ground_state": {"method": "r²SCAN+rVV10", "program": "dft", "energy_above_hull_meV_per_atom": 76, "magnetic_order": "none"}, "notes_on_the_results": {"notes": ["Every transition is moved up by 0.90 eV, which makes the least direct gap 2.30 eV, as in HSE06. The band gap in HSE06 is 1.91 eV, and without phonons nothing is absorbed between the two.", "The transition across r²SCAN+rVV10's least direct gap, at Γ, is forbidden or nearly so: its Kane energy 2|p|²/m is under 0.01 eV. The first transition at that point whose mean Kane energy is 1 eV or more lies 1.55 eV higher.", "Direct absorption that is under 1 per μm, but can still matter in a thick piece, begins at the least direct gap of 2.30 eV.", "Some polarisation reaches 1 per μm at 2.52 eV, and at 2.76 eV all of them do, a spread of 0.24 eV. By axis, it is first reached at 2.52 eV along a, 2.75 eV along b and 2.76 eV along c.", "Up to 9 eV, the mean ε₂, smoothed by 0.1 eV, has peaks of 12 at 3.7 eV, 9.9 at 5.5 eV and 6.9 at 8.2 eV.", "The mean index rises by 0.3338 from 656 to 486 nm, for an Abbe number of 6.7, which doesn't count, since the crystal absorbs at or near those wavelengths.", "Sunlight (AM1.5G) offers 16.6 mA/cm² above the band gap of 1.91 eV, of which a film 500 nm thick on a mirror, with no reflection at its front, absorbs 4.9 by direct transitions. With only the radiative loss of a perfect absorber with that gap, a film's efficiency would be 7.2%. With so indirect a gap a real film also absorbs with a phonon's help, as silicon does, and could be far more efficient.", "Spin–orbit coupling, which is left out, narrows the least direct gap by 0.09 eV, and may move the onsets by as much.", "The remaining notes are on the crystal's structure and ground state.", "The crystal lies 76 meV per atom above another structure of this formula, a measured one (COD 1541044) in space group P-3m1."]}, "run_times": {"this_property": ["HSE06 single point with band energies (12 atoms, 64 k-points, bands at 2 k-points): 26 s on 16 vCPUs (AMD EPYC).", "r²SCAN+rVV10 single point with independent-particle optics (12 atoms, 72 k-points, 36-point k-mesh for the optics, 127 bands, k·p interpolation between the k-points): 54 s on 4 vCPUs (AMD EPYC).", "r²SCAN+rVV10 single point with independent-particle optics (12 atoms, 72 k-points, 1 k-point for the optics, 38 empty bands): 15 s on 4 vCPUs (AMD EPYC).", "Together these used 12 vCPU-minutes."]}}